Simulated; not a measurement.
{"formula": "PdAg8", "space_group": "I4/mmm", "property": "electric field gradients and quadrupole couplings", "method": {"name": "r²SCAN", "program": "dft", "known_error": "In our tests on 74 crystals, 83 quadrupole couplings of various elements lay typically 10% from the measured ones, and within 25% four times in five, though small ones can be far off."}, "caution": "Some of these results are doubtful; see the notes after them.", "structure": {"cell": {"a": 8.666, "c": 4.066}, "sites": [["Pd", "2a", 0, 0, 0], ["Ag", "8h", 0.3349, 0.3349, 0], ["Ag", "8i", 0.3317, 0, 0]], "relaxed_in": "r²SCAN", "starting_structure": "a calculated one from the Alexandria database"}, "values": {"sites": null}, "ground_state": {"method": "r²SCAN", "program": "dft", "energy_above_hull_meV_per_atom": 2, "magnetic_order": "none"}, "notes_on_the_results": {"notes": ["The gradients are for atoms at rest. Vzz is the tensor's principal value of largest size, in 10²¹ V/m², and η its asymmetry. C_Q is the size of eQVzz/h, for ¹⁰⁵Pd, which has spin 5/2 and Q = +660 mb (Stone, IAEA, INDC(NDS)-0833, 2021). A site's number counts its element's sites in the structure's order. None is given as a value, since a gradient at Pd didn't settle.", "The gradient at Pd didn't settle, since its Vzz of about −0.04 changes by 0.09 on a coarser mesh of k-points.", "Vzz at other sites: Ag1 +1.87, Ag2 −1.83.", "At another element's site that isn't called unsure, a coarser mesh of k-points may change the gradient by up to a quarter, or by 0.04 × 10²¹ V/m² where it is small."]}, "run_times": {"this_property": ["r²SCAN single point with electric field gradients (9 atoms, 2,560 k-points): 16 s on 16 vCPUs (AMD EPYC).", "r²SCAN single point with electric field gradients (9 atoms, 1,296 k-points): 26 s on 4 vCPUs (AMD EPYC).", "Together these used 6.0 vCPU-minutes."]}}